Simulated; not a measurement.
{"title": "The residual resistivity of Rh (fcc) with Cu on sites of Rh, 2.9 for each 100 of all its sites", "composition, at.%": {"Rh": 97.1, "Cu": 2.9}, "the perfect crystal": "Rh (fcc), Fm-3m (225)", "series": ["The residual resistivity of Rh (fcc) with Cu on sites of Rh", "The residual resistivity of Rh (fcc) with defects, about 3 for each 100 of all the crystal's sites", "The residual resistivity of metals with Cu on sites of the host, about 3 for each 100 of all the crystal's sites"], "method": "The Kubo–Greenwood formula, summed by our own script on the levels and velocities of plane-wave PAW DFT in VASP 6.6.1, in r²SCAN, PBEsol and LDA, all on structures that PBEsol relaxed at 400 eV on 2×2×2 k-points. Each method has one self-consistent run on each cell, on 8 other inequivalent k-points, at 400 eV, with a Gaussian smearing of 0.1 eV and the PBE PAW datasets Cu and Rh. The runs have no spin, and no moments were tried. A periodic cell conducts perfectly by itself, so each one's conductivity, as a mean over directions, was summed with an added scattering rate η of 0.1 to 0.5 eV (a Lorentzian's half width), and fitted to 1/(ρ + aη) + cη. The result is the cells' mean ρ, and the extrapolation is our own. The atoms are at rest, so it leaves out phonons, as well as grain boundaries, surfaces, spin–orbit coupling and localisation beyond the cell.", "structures found by": "Three supercells of different shapes each had 208 Rh sites. In each, 6 random Rh atoms were replaced by Cu. Each cell was shaken and relaxed on the learned potential PET-MAD, and PBEsol then relaxed its atoms and its cell. The disorder is frozen in, and wasn't annealed. We didn't calculate whether the crystal would hold so much, or would hold it in this form, so a real film may instead have other defects, clusters or a second phase.", "our tests": "We compared about 680 of our results with about 3 defects for each 100 sites, in PBEsol, with the dilute limit by another method and program, which they needn't match exactly. In hosts with ample carriers, about 530 defects with no spin gave a median of 0.99 times that limit, with four fifths between 0.78 and 1.22 times, and all between 0.3 and 2.5. Another 70 weak scatterers, whose limit is under 5 µΩ·cm, gave 0.8 to 2.3 times, and 34 that were run with spin 0.2 to 1.9. In semimetals and other hosts with few carriers, 46 gave 0.1 to 3.3 times. That leaves out the cases that we call unresolved and ten whose guests lay in another place, and no larger amount was compared. The functionals share these errors, so their spread is no bound on them.", "lab check": "This method narrowly passed its lab check on crystals. r²SCAN (or PBEsol, for three with moments) was off by a factor of 1.32 on average, where our limit for passing is 1.35, against the measured residual resistivities of 21 crystals with 2 to 26% of vacancies or solutes. It gave 0.6 to 1.3 times the measured value, but 3.5 times for one nitride whose perfect crystal is unstable. It put in the right order all ten pairs that differ only in amount, and whose measured values differ by over 20%. None had interstitials or exchanged atoms, and none was of NiAl, TiN, Ru, Mo, Rh or Ir.", "results": {"r²SCAN": {"the residual resistivity, in µΩ·cm": 7.4, "the same from each cell alone, µΩ·cm": [6.9, 7.2, 8.1], "the same from η of 0.2 to 0.6 eV, µΩ·cm": 7.9, "the same for the perfect crystal, which should give zero, µΩ·cm": 0.3, "states at the Fermi level, per eV and atom": 1.2, "the perfect crystal's states there": 1.1}, "PBEsol": {"the residual resistivity, in µΩ·cm": 7.4, "the same from each cell alone, µΩ·cm": [6.9, 7.4, 8.0], "the same from η of 0.2 to 0.6 eV, µΩ·cm": 8.0, "the same for the perfect crystal, which should give zero, µΩ·cm": 0.3, "states at the Fermi level, per eV and atom": 1.2, "the perfect crystal's states there": 1.2}, "LDA": {"the residual resistivity, in µΩ·cm": 7.4, "the same from each cell alone, µΩ·cm": [6.9, 7.4, 8.0], "the same from η of 0.2 to 0.6 eV, µΩ·cm": 8.0, "the same for the perfect crystal, which should give zero, µΩ·cm": 0.3, "states at the Fermi level, per eV and atom": 1.2, "the perfect crystal's states there": 1.2}}, "the methods' range, as % of their mean": 0, "the resistivity over the number of defects for each 100 of all the sites, µΩ·cm": {"r²SCAN": 2.6, "PBEsol": 2.6, "LDA": 2.6}, "each element's rough share of the states at the Fermi level within the atoms' spheres, in r²SCAN, %": {"Rh": 98, "Cu": 2}, "the relaxed cells, in PBEsol": {"density, g/cm³": 12.6, "the perfect crystal's density, g/cm³": 12.7, "swelling over the perfect crystal with as many sites, % by volume (unsure by 0.5 points or more)": -0.3, "the largest principal strain of any cell against the perfect crystal, at equal volumes, % (unsure by up to 2 points)": 0.1, "rms move of the atoms from their sites, Å": 0.01, "shortest and typical distance from an atom of the first element to the nearest of the second, Å": {"Cu–Cu": [2.6, 4.15], "Cu–Rh": [2.64, 2.66], "Rh–Rh": [2.64, 2.66]}}, "the first cell": {"vectors, Å": [[3.774, -9.423, 9.43], [3.77, -7.545, -11.32], [13.198, 5.654, 0.004]], "atoms, Å": [["Cu", 15.08, -0.01, -3.77], ["Cu", 11.31, -7.54, 7.55], ["Cu", 3.77, -1.86, -1.86], ["Cu", 11.31, 1.89, 1.89], ["Cu", 3.77, -0.04, 0.0], ["Cu", 3.77, -1.87, 1.86], ["Rh", 16.98, -3.78, -9.43], ["Rh", 16.97, -5.66, -7.55], ["Rh", 16.97, -7.55, -5.66], ["Rh", 15.08, -11.32, -3.78], ["Rh", 16.97, -9.43, -3.77], ["Rh", 18.86, -7.55, -3.77], ["Rh", 15.08, -13.21, -1.89], ["Rh", 16.96, -11.33, -1.89], ["Rh", 18.85, -9.43, -1.88], ["Rh", 11.31, -5.66, -9.44], ["Rh", 13.19, -3.78, -9.43], ["Rh", 15.08, -1.9, -9.43], ["Rh", 9.42, -9.43, -7.55], ["Rh", 11.31, -7.54, -7.55], ["Rh", 13.2, -5.66, -7.55], ["Rh", 15.09, -3.78, -7.55], ["Rh", 9.43, -11.31, -5.66], ["Rh", 11.31, -9.43, -5.66], ["Rh", 13.19, -7.54, -5.67], ["Rh", 15.08, -5.66, -5.66], ["Rh", 16.97, -3.77, -5.66], ["Rh", 9.43, -13.2, -3.77], ["Rh", 11.31, -11.32, -3.77], ["Rh", 13.19, -9.43, -3.78], ["Rh", 15.08, -7.54, -3.77], ["Rh", 16.97, -5.66, -3.77], ["Rh", 9.44, -15.09, -1.89], ["Rh", 11.32, -13.21, -1.89], ["Rh", 13.2, -11.32, -1.89], ["Rh", 15.08, -9.43, -1.89], ["Rh", 16.97, -7.55, -1.89], ["Rh", 15.08, -11.32, 0.0], ["Rh", 16.97, -9.43, 0.0], ["Rh", 18.86, -7.55, 0.01], ["Rh", 5.66, -7.56, -9.44], ["Rh", 7.53, -5.68, -9.43], ["Rh", 9.42, -3.78, -9.43], ["Rh", 5.66, -9.43, -7.55], ["Rh", 7.55, -7.55, -7.56], ["Rh", 9.43, -5.66, -7.55], ["Rh", 11.31, -3.77, -7.54], ["Rh", 13.2, -1.89, -7.54], ["Rh", 15.08, 0.0, -7.54], ["Rh", 5.65, -11.32, -5.67], ["Rh", 7.54, -9.43, -5.67], ["Rh", 9.43, -7.54, -5.66], ["Rh", 11.32, -5.66, -5.66], ["Rh", 13.2, -3.77, -5.66], ["Rh", 15.09, -1.89, -5.67], ["Rh", 7.53, -11.31, -3.78], ["Rh", 9.43, -9.43, -3.78], ["Rh", 11.31, -7.54, -3.77], ["Rh", 13.2, -5.65, -3.77], ["Rh", 15.09, -3.76, -3.78], ["Rh", 7.55, -13.2, -1.89], ["Rh", 9.43, -11.32, -1.89], ["Rh", 11.31, -9.43, -1.88], ["Rh", 13.2, -7.54, -1.88], ["Rh", 15.09, -5.66, -1.89], ["Rh", 16.97, -3.77, -1.88], ["Rh", 7.55, -15.09, 0.0], ["Rh", 9.43, -13.2, 0.0], ["Rh", 11.31, -11.31, 0.0], ["Rh", 13.21, -9.43, 0.01], ["Rh", 15.08, -7.54, 0.0], ["Rh", 16.97, -5.66, 0.0], ["Rh", 13.19, -11.31, 1.89], ["Rh", 15.09, -9.43, 1.88], ["Rh", 16.96, -7.54, 1.89], ["Rh", 3.78, -7.54, -7.54], ["Rh", 5.66, -5.66, -7.55], ["Rh", 7.54, -3.77, -7.54], ["Rh", 5.65, -7.54, -5.66], ["Rh", 7.54, -5.66, -5.66], ["Rh", 9.43, -3.77, -5.66], ["Rh", 11.31, -1.89, -5.66], ["Rh", 13.2, 0.0, -5.65], ["Rh", 5.65, -9.43, -3.77], ["Rh", 7.54, -7.54, -3.78], ["Rh", 9.44, -5.65, -3.78], ["Rh", 11.32, -3.76, -3.76], ["Rh", 13.21, -1.88, -3.77], ["Rh", 5.66, -11.32, -1.89], ["Rh", 7.54, -9.43, -1.89], ["Rh", 9.42, -7.54, -1.89], ["Rh", 11.31, -5.66, -1.88], ["Rh", 13.2, -3.76, -1.89], ["Rh", 15.09, -1.88, -1.88], ["Rh", 7.54, -11.31, 0.0], ["Rh", 9.43, -9.43, 0.0], ["Rh", 11.31, -7.54, 0.0], ["Rh", 13.2, -5.65, 0.0], ["Rh", 15.09, -3.77, 0.0], ["Rh", 7.55, -13.2, 1.89], ["Rh", 9.43, -11.31, 1.89], ["Rh", 11.31, -9.42, 1.89], ["Rh", 13.2, -7.54, 1.89], ["Rh", 15.09, -5.65, 1.89], ["Rh", 16.97, -3.76, 1.89], ["Rh", 13.19, -9.43, 3.78], ["Rh", 15.08, -7.54, 3.78], ["Rh", 16.97, -5.66, 3.78], ["Rh", 3.77, -5.65, -5.65], ["Rh", 5.65, -3.77, -5.66], ["Rh", 7.54, -1.89, -5.66], ["Rh", 3.77, -7.53, -3.77], ["Rh", 5.65, -5.65, -3.77], ["Rh", 7.54, -3.78, -3.78], ["Rh", 9.42, -1.89, -3.77], ["Rh", 11.32, 0.0, -3.77], ["Rh", 13.2, 1.88, -3.77], ["Rh", 5.66, -7.54, -1.89], ["Rh", 7.54, -5.65, -1.89], ["Rh", 9.43, -3.77, -1.89], ["Rh", 11.32, -1.87, -1.88], ["Rh", 13.21, 0.0, -1.89], ["Rh", 5.66, -9.43, 0.0], ["Rh", 7.54, -7.54, 0.0], ["Rh", 9.42, -5.65, 0.0], ["Rh", 11.31, -3.77, 0.0], ["Rh", 13.2, -1.88, 0.0], ["Rh", 15.08, 0.0, 0.0], ["Rh", 5.66, -11.32, 1.89], ["Rh", 7.54, -9.43, 1.89], ["Rh", 9.42, -7.53, 1.89], ["Rh", 11.32, -5.66, 1.89], ["Rh", 13.2, -3.77, 1.89], ["Rh", 15.08, -1.88, 1.89], ["Rh", 7.54, -11.31, 3.78], ["Rh", 9.43, -9.42, 3.78], ["Rh", 11.31, -7.54, 3.78], ["Rh", 13.2, -5.66, 3.77], ["Rh", 15.09, -3.77, 3.78], ["Rh", 13.2, -7.54, 5.66], ["Rh", 15.09, -5.66, 5.67], ["Rh", 16.98, -3.77, 5.66], ["Rh", 15.08, 1.88, -5.65], ["Rh", 3.76, -3.77, -3.76], ["Rh", 5.65, -1.89, -3.77], ["Rh", 7.53, 0.0, -3.76], ["Rh", 3.77, -5.64, -1.88], ["Rh", 5.65, -3.76, -1.89], ["Rh", 7.53, -1.88, -1.88], ["Rh", 9.42, 0.0, -1.88], ["Rh", 11.3, 1.88, -1.88], ["Rh", 13.21, 3.76, -1.88], ["Rh", 3.78, -7.54, 0.0], ["Rh", 5.66, -5.65, 0.0], ["Rh", 7.54, -3.77, 0.0], ["Rh", 9.43, -1.88, 0.0], ["Rh", 11.32, 0.01, 0.0], ["Rh", 13.2, 1.89, 0.0], ["Rh", 5.67, -7.54, 1.89], ["Rh", 7.53, -5.66, 1.88], ["Rh", 9.43, -3.77, 1.89], ["Rh", 11.32, -1.88, 1.89], ["Rh", 13.2, 0.01, 1.89], ["Rh", 5.66, -9.43, 3.77], ["Rh", 7.55, -7.54, 3.78], ["Rh", 9.43, -5.65, 3.77], ["Rh", 11.32, -3.77, 3.78], ["Rh", 13.2, -1.89, 3.78], ["Rh", 15.08, 0.0, 3.78], ["Rh", 5.66, -11.32, 5.66], ["Rh", 7.55, -9.43, 5.67], ["Rh", 9.43, -7.54, 5.66], ["Rh", 11.31, -5.66, 5.66], ["Rh", 13.21, -3.78, 5.66], ["Rh", 15.08, -1.89, 5.66], ["Rh", 13.19, -5.66, 7.55], ["Rh", 15.09, -3.77, 7.55], ["Rh", 1.89, -3.77, -1.89], ["Rh", 5.66, 0.0, -1.88], ["Rh", 3.77, -3.76, 0.0], ["Rh", 5.67, -1.88, 0.0], ["Rh", 7.53, 0.01, 0.0], ["Rh", 9.43, 1.89, 0.0], ["Rh", 11.31, 3.77, 0.0], ["Rh", 3.77, -5.64, 1.88], ["Rh", 5.66, -3.76, 1.89], ["Rh", 7.53, -1.88, 1.88], ["Rh", 9.44, 0.0, 1.88], ["Rh", 3.77, -7.53, 3.77], ["Rh", 5.66, -5.65, 3.77], ["Rh", 7.54, -3.77, 3.77], ["Rh", 9.42, -1.88, 3.77], ["Rh", 11.31, 0.0, 3.77], ["Rh", 5.66, -7.54, 5.66], ["Rh", 7.54, -5.66, 5.66], ["Rh", 9.43, -3.77, 5.66], ["Rh", 11.31, -1.88, 5.66], ["Rh", 5.66, -9.43, 7.55], ["Rh", 7.55, -7.55, 7.55], ["Rh", 9.43, -5.66, 7.54], ["Rh", 1.88, -1.89, -0.01], ["Rh", 5.65, 1.87, 0.0], ["Rh", 1.89, -3.76, 1.88], ["Rh", 5.66, 0.0, 1.88], ["Rh", 3.77, -3.77, 3.77], ["Rh", 3.77, -5.65, 5.66], ["Rh", 3.77, -7.54, 7.54], ["Rh", 0.01, 0.0, 0.0]]}, "run_times": ["relaxations with the learned potential PET-MAD, and not DFT, 4 runs (208 atoms): 20 to 39 s each on 4 vCPUs (AMD EPYC, Intel Xeon).", "PBEsol relaxation, in VASP, 4 runs (208 atoms): 1,520 to 4,872 s each on 32 vCPUs (AMD EPYC, Intel Xeon).", "r²SCAN single point with optical matrix elements, in VASP, 6 runs (208 atoms): 2,583 to 11,225 s each on 32 vCPUs (AMD EPYC).", "PBEsol single point with optical matrix elements, in VASP, 6 runs (208 atoms): 1,540 to 5,896 s each on 32 vCPUs (AMD EPYC, Intel Xeon).", "LDA single point with optical matrix elements, in VASP, 6 runs (208 atoms): 1,987 to 6,979 s each on 32 vCPUs (AMD EPYC)."]}